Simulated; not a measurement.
{"formula": "Ba2Ag5Ga4", "space_group": "Fmmm", "property": "electric field gradients and quadrupole couplings", "method": {"name": "r²SCAN", "program": "dft", "known_error": "In our tests on 74 crystals, 83 quadrupole couplings of various elements lay typically 10% from the measured ones, and within 25% four times in five, though small ones can be far off."}, "notes": ["The gradients are for atoms at rest. Vzz is the tensor's principal value of largest size. A coupling is the size of eQVzz/h, for the isotope's tabulated quadrupole moment Q (Stone, IAEA, INDC(NDS)-0833, 2021). A site's number counts its element's sites in the structure's order."], "caution": "Some of these results are doubtful; see the notes after them.", "structure": {"cell": {"a": 6.032, "b": 10.492, "c": 16.14}, "sites": [["Ba", "8i", 0, 0, 0.3579], ["Ag", "4a", 0, 0, 0], ["Ag", "8e", 0.25, 0.25, 0], ["Ag", "8f", 0.25, 0.25, 0.25], ["Ga", "16m", 0, 0.1567, 0.1271]], "relaxed_in": "r²SCAN", "starting_structure": "a calculated one from the Alexandria database"}, "values": {"sites": {"Ba": {"Vzz_1e21_V_per_m2": 5.51, "asymmetry": 0.54, "isotope": "137Ba", "quadrupole_coupling_size_MHz": 31.4, "highest_NQR_line_MHz": 16.5}, "Ag1": {"Vzz_1e21_V_per_m2": 7.15, "asymmetry": 0.75}, "Ag2": {"Vzz_1e21_V_per_m2": 7.15, "asymmetry": 0.0}, "Ag3": {"Vzz_1e21_V_per_m2": 8.19, "asymmetry": 0.12}, "Ga": {"Vzz_1e21_V_per_m2": -6.61, "asymmetry": 0.36, "Vzz_axis": "at 26° to its shortest bond (to Ag)", "isotope": "69Ga", "quadrupole_coupling_size_MHz": 27.3, "highest_NQR_line_MHz": 14.0}}}, "ground_state": {"method": "r²SCAN", "program": "dft", "energy_above_hull_meV_per_atom": 72, "magnetic_order": "none"}, "notes_on_the_results": {"notes": ["By Löwdin's projections, Ga's p orbital along the axis of Vzz holds 0.95 electrons, and the two across it 0.74 each on average. These counts move charge from anions to cations, so they compare only between sites with like neighbours, and to about 0.03 electron. In our tests such counts followed large changes of a gradient, but not always those of about 10%.", "At Ba, Ag1, Ag2 and Ag3, a coarser mesh of k-points may change the gradient by up to a quarter, or by 0.04 × 10²¹ V/m² where it is small."]}, "run_times": {"this_property": ["r²SCAN single point with electric field gradients (11 atoms, 768 k-points): 32 s on 16 vCPUs (Intel Xeon).", "r²SCAN single point with electric field gradients (11 atoms, 324 k-points): 39 s on 4 vCPUs (Intel Xeon).", "r²SCAN single point (11 atoms, 324 k-points): 44 s on 4 vCPUs (AMD EPYC).", "Together these used 14 vCPU-minutes."]}}